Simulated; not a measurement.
{"formula": "BaF2", "space_group": "Fm-3m", "property": "the formation energy and the cohesive energy", "method": {"name": "the RPA on formation and cohesion, starting from the crystal as relaxed in r²SCAN", "program": "VASP 6.6.1", "as_run": ["VASP calculated the energy by the RPA, with exact exchange, on r²SCAN's orbitals, for the structure that r²SCAN relaxed, and moved no atom."], "by_quantity": ["formation energy, cohesive energy: RPA"], "in_general": "Exact exchange plus correlation in the random-phase approximation (RPA), on r²SCAN's orbitals, for the relaxed crystal, its elements and most free atoms, without vibrations. It takes metals and magnets. In our tests it missed 41 measured formation enthalpies by 0.05 eV per atom on average, and r²SCAN by 0.07. Twelve light insulators' cohesive energies were 0.1 to 0.4 eV per atom below the measurements in Goldzak et al. (2022). VASP gives the exchange and correlation energies. In a second check, our DFT code repeats them for the crystal and most elements, but no free atom. Our own scripts combine and extrapolate runs with several cutoffs, k-meshes, boxes and frozen cores.", "caveats": ["In our tests the RPA bound most nonmagnetic oxides and fluorides too weakly, usually by under 0.1 eV per atom, and at worst by about 0.2.", "The error is judged from the changes with the k-mesh and from tests against a second program. The cohesive energy's error also has an allowance for the free atoms, which is largest, and partly a guess, for an open d shell. Both errors leave out the RPA's own error.", "The RPA's orbitals, r²SCAN's and not PBEsol's, were chosen here partly because they matched measured energies and volumes slightly better, in tests that may have included this crystal."]}, "notes": ["VASP calculated the energy by the RPA, with exact exchange, on r²SCAN's orbitals, for the structure that r²SCAN relaxed, and moved no atom.", "The error is judged from the changes with the k-mesh and from tests against a second program. The cohesive energy's error also has an allowance for the free atoms, which is largest, and partly a guess, for an open d shell. Both errors leave out the RPA's own error. Between two forms of one formula the elements cancel, which usually leaves an error of 0.01 to 0.025 eV per atom. The calculations went as far as 125 k-points for BaF₂."], "values": {"formation_energy_by_the_RPA_in_eV_per_atom": -4.13, "cohesive_energy_by_the_RPA_in_eV_per_atom": 5.21}, "structure": {"cell": {"a": 6.195}, "sites": [["Ba", "4a", 0, 0, 0], ["F", "8c", 0.25, 0.25, 0.25]], "relaxed_in": "r²SCAN", "starting_structure": "a measured one from the Crystallography Open Database"}, "notes_on_the_results": {"notes": ["Formation energy by the RPA: −4.13 ± 0.03 eV per atom, from bcc Ba (space group Im-3m) and F₂ molecules, whose energies were found beforehand. Solid Ba is as r²SCAN+rVV10 relaxed it.", "r²SCAN itself gives a formation energy of −4.183 eV per atom. In our tests the RPA bound most nonmagnetic oxides and fluorides too weakly, usually by under 0.1 eV per atom, and at worst by about 0.2.", "Cohesive energy by the RPA: 5.21 ± 0.05 eV per atom, from free atoms, without zero-point motion. For comparison, it gives 1.80 for bcc Ba and 0.72 for F₂ molecules, in eV per atom.", "r²SCAN itself gives a cohesive energy of 5.45 eV per atom. On the same structure as the RPA, exact exchange alone gives 3.9 eV per atom."], "on_the_method": {"uncertainty_of_the_calculation": {"formation energy": "0.03 eV per atom", "cohesive energy": "0.05 eV per atom"}}}, "run_times": {"this_calculation": ["Choice of k-meshes: 1 s on 4 vCPUs (AMD EPYC).", "VASP, r²SCAN ground state, 4 runs (3 atoms): from 14 s (5×5×5 k-mesh) to 25 s (864 k-points) on 16 vCPUs, summing to 79 s.", "VASP, RPA@r²SCAN total energy with its ground state (3 atoms, 3×3×3 k-mesh, 540 eV cutoff, all bands, 360 eV response cutoff): 5.8 min on 16 vCPUs (AMD EPYC).", "VASP, RPA@r²SCAN total energy at reduced cutoffs with its ground state, 3 runs (3 atoms, 400 eV cutoff, bands to 220 eV, 150 eV response cutoff): from 42 s (3×3×3 k-mesh) to 2.8 min (5×5×5 k-mesh) on 16 vCPUs (AMD EPYC), summing to 5.1 min.", "Together these used 3.3 vCPU-hours."]}}